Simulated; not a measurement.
{"title": "GaCl(g) + H* → GaHCl*, at a surface N atom on H-covered InN(000-1)", "sort": "insertion in a surface bond", "process": "epitaxy on InN from the vapour, or its doping, pretreatment or contamination", "equation": "GaCl(g) + H* → GaHCl*", "surface": "H-covered InN(000-1): the face that ends in N. Three top atoms in four bear H. The site is a surface N atom. In the equation, * marks a group on the surface.", "molecules": ["gallium monochloride"], "series": [{"series": "insertion in a surface bond, as the crystal changes (reaction: GaCl(g) + H* → GaHCl*; face: (000-1); cover of the other sites: H; at a surface N atom, with one top atom in four uncovered)", "what_changes": "the crystal", "here": "InN"}, {"series": "insertion in a surface bond, as the reaction changes (crystal: InN; face: (000-1); cover of the other sites: H; at a surface N atom, with one top atom in four uncovered)", "what_changes": "the reaction", "here": "GaCl(g) + H* → GaHCl*"}, {"series": "insertion in a surface bond, as the face changes (reaction: GaCl(g) + H* → GaHCl*; crystal: InN; cover of the other sites: H)", "what_changes": "the face", "here": "(000-1), at a surface N atom, with one top atom in four uncovered"}], "method": {"slab": "The slab has 8 atomic layers, and was built at the bulk's r²SCAN+rVV10 lattice constants. Its lowest two layers are held, as is the underside's ending of H on three dangling bonds in four and NH₃ on the fourth. The top's reconstruction and cover were chosen, and weren't tested against others. For this record DFT relaxed all but the 45 held atoms of the slab's 126 (In₄₈N₅₁H₂₇), in a periodic cell of 12.25 by 12.25 Å at 120° (1.30 nm²) that is 27.5 Å high.", "dft": "Plane-wave PAW DFT in our DFT code, with a cutoff of 510 eV (around which the plane waves fade out), a 2×2 mesh of k-points shifted from Γ by 0.5 and 0.5 of a step, Gaussian smearing of 0.02 eV and a dipole correction. Each gas is one molecule in a box, at the same cutoff. Structures were converged on r²SCAN+rVV10's own forces, to 0.03 eV/Å unless a doubt says otherwise, by our optimiser, in which a learned potential only chooses the next point. Each energy is then a single point with a search for lower electronic states, magnetic ones included. The values in HSE06-D3(BJ), rev-vdW-DF2 and RPBE are such single points on r²SCAN+rVV10's structures, and not those methods' own minima or saddles. RPBE has no dispersion term, so can put a state that dispersion binds, as it does a large adsorbed molecule, far too high.", "search": "Paths were searched with the potential PET-MAD (PET-MAD-S 1.6, learned from r²SCAN without spin), with D3(BJ) added. From 1 choice of reacting atoms it relaxed 112 poses with the bonds half made, tried to climb from 16 of them to saddles, and drove the bonds from 10 other starts, and found 9 paths, repeats included. 2 of the lowest paths were then tried in DFT. The record gives one that runs downhill from the gas if there is one, and otherwise the lowest, preferring those without side reactions. Each saddle has a negative curvature in DFT, and was followed down on both sides. A lower path, or another reaction altogether, may exist. Any barrier between the gas and the path's start wasn't searched for in DFT.", "zero_point_terms": "They are harmonic, from the vibrations of 7 atoms at and around the reacting bonds, with all the others held. Each is for r²SCAN+rVV10's own states, and needn't suit a method whose value is between others.", "warnings": "The optimiser's points go through the program's interface for dynamics, which can warn of a trajectory's energy whenever the search jumps to an unrelated structure. A real change of electronic state at a given structure shows against its single point, and is then listed as a doubt."}, "known_errors": ["This sort of step hasn't been checked against measurements. Where 17 of our saddles' energies from the gas were set against experiments, mostly for small molecules on silicon and metals, r²SCAN+rVV10 was off by 0.38 eV on average (70% of their mean size), and too low in 16. On the same structures the error was 0.30 eV (55%) in rev-vdW-DF2, 0.28 eV (51%) in RPBE.", "In 94 random steps of this kind, a second search with two to four times the tries found a path more than 0.1 eV lower, or one with no barrier, in 6, where barriers averaged 1.0 eV. Six slower ones hadn't ended, and neither search can find a mechanism that wasn't among its routes.", "On our structures, mostly of non-metals, VASP's single points repeated 133 of r²SCAN+rVV10's barriers to 0.008 eV on average (1% of their mean size), and 159 reaction energies to 0.012 eV (1%). A finer k-mesh moved such values by under 0.01 eV on average (under 1%), and by 0.17 eV at most.", "Energies are electronic ones, extrapolated to no smearing, with no zero-point, thermal or entropy terms and no spin–orbit coupling. They hold for this slab and coverage, and the slab's size wasn't varied for this case."], "reacting_bonds": {"site_and_mechanism": "the Ga atom enters the N–H bond", "bonds_to_form": ["Ga127–N6", "Ga127–H125"], "bonds_to_break": ["N6–H125"]}, "outcome": "Two saddles were found on the path.", "values": [{"quantity": "barrier", "definition": "The energy of saddle 1 less that of the path's start. It's the path's largest rise from a minimum to a later saddle.", "eV": {"r²SCAN+rVV10": 1.88, "HSE06-D3(BJ)": 2.05, "rev-vdW-DF2": 1.87, "RPBE": 1.81}, "agreement": "The slab's 3 methods with dispersion span 0.18 eV, or 10% of r²SCAN+rVV10's value.", "zero_point_term_to_add_eV": {"r²SCAN+rVV10": -0.17}}, {"quantity": "saddle's energy from the gas", "definition": "The energy of saddle 1 less that of the reactants apart. It's negative where the saddle lies below the gas's level.", "eV": {"r²SCAN+rVV10": 0.07, "HSE06-D3(BJ)": 0.17, "rev-vdW-DF2": 0.4, "RPBE": 0.98}, "agreement": "The slab's 3 methods with dispersion agree on the sign, and span 0.33 eV. RPBE, without dispersion, has the same sign as r²SCAN+rVV10.", "zero_point_term_to_add_eV": {"r²SCAN+rVV10": -0.14}}, {"quantity": "reverse barrier", "definition": "The energy of saddle 1 less that of the path's end. It's the largest such rise on the way back from the path's end.", "eV": {"r²SCAN+rVV10": 1.02, "HSE06-D3(BJ)": 1.04, "rev-vdW-DF2": 0.87, "RPBE": 0.88}, "agreement": "The slab's 3 methods with dispersion span 0.17 eV, or 17% of r²SCAN+rVV10's value.", "zero_point_term_to_add_eV": {"r²SCAN+rVV10": -0.07}}, {"quantity": "adsorption energy", "definition": "The energy of the path's start less that of the reactants apart. It's negative where the gas binds, before it reacts. Only places near the reacting sites were searched.", "eV": {"r²SCAN+rVV10": -1.81, "HSE06-D3(BJ)": -1.88, "rev-vdW-DF2": -1.48, "RPBE": -0.83}, "agreement": "The slab's 3 methods with dispersion agree on the sign, and span 0.40 eV, or 22% of r²SCAN+rVV10's value. RPBE, without dispersion, has the same sign as r²SCAN+rVV10.", "zero_point_term_to_add_eV": {"r²SCAN+rVV10": 0.02}}, {"quantity": "reaction energy", "definition": "The energy of the path's end less that of the reactants apart. It's negative where the step releases energy. The product is the minimum in which this path ends, and may not be the lowest.", "eV": {"r²SCAN+rVV10": -0.95, "HSE06-D3(BJ)": -0.87, "rev-vdW-DF2": -0.47, "RPBE": 0.11}, "agreement": "The slab's 3 methods with dispersion agree on the sign, and span 0.48 eV, or 51% of r²SCAN+rVV10's value. RPBE, without dispersion, has the opposite sign to r²SCAN+rVV10.", "zero_point_term_to_add_eV": {"r²SCAN+rVV10": -0.08}}], "rate_constants": {"about": "log₁₀ of rates in s⁻¹ over one saddle at one site, by harmonic transition-state theory. Each takes its method's energies, and r²SCAN+rVV10's quantum vibrations of the atoms that the zero-point terms cover, with those under 50 cm⁻¹ raised to that. The spread is that of the methods with dispersion. It isn't the whole error, since tunnelling, other paths, anharmonic motion and the other atoms' entropy are left out. None is given where a barrier is too low for the theory, or from a molecule that the method binds by under 3kT. They haven't been checked against measurements, and aren't rates of growth or etching.", "tables": [{"of": "From the gas over saddle 1. It's for a free site and an ideal gas at 1 Torr, and holds while adsorbed molecules mostly desorb again. None is given where they would mostly fill the site.", "rates": [{"celsius": 550, "log10_per_second": {"r²SCAN+rVV10": null, "HSE06-D3(BJ)": null, "rev-vdW-DF2": 0.4, "RPBE": -3.1}}, {"celsius": 700, "log10_per_second": {"r²SCAN+rVV10": 2.5, "HSE06-D3(BJ)": 2.0, "rev-vdW-DF2": 0.8, "RPBE": -2.2}, "spread_in_decades": 1.7}]}, {"of": "From the path's start over saddle 1. The molecule can desorb instead, so this doesn't rank gases by how readily they react.", "rates": [{"celsius": 400, "log10_per_second": {"r²SCAN+rVV10": -0.1, "HSE06-D3(BJ)": -1.4, "rev-vdW-DF2": -0.1, "RPBE": 0.4}, "spread_in_decades": 1.3}, {"celsius": 550, "log10_per_second": {"r²SCAN+rVV10": 2.2, "HSE06-D3(BJ)": 1.2, "rev-vdW-DF2": 2.3, "RPBE": 2.7}, "spread_in_decades": 1.1}, {"celsius": 700, "log10_per_second": {"r²SCAN+rVV10": 3.9, "HSE06-D3(BJ)": 3.0, "rev-vdW-DF2": 3.9, "RPBE": 4.3}, "spread_in_decades": 0.9}]}, {"of": "Backwards from the path's end over saddle 1.", "rates": [{"celsius": 400, "log10_per_second": {"r²SCAN+rVV10": 6.1, "HSE06-D3(BJ)": 6.0, "rev-vdW-DF2": 7.3, "RPBE": 7.2}, "spread_in_decades": 1.3}, {"celsius": 550, "log10_per_second": {"r²SCAN+rVV10": 7.5, "HSE06-D3(BJ)": 7.4, "rev-vdW-DF2": 8.4, "RPBE": 8.3}, "spread_in_decades": 1.0}, {"celsius": 700, "log10_per_second": {"r²SCAN+rVV10": 8.4, "HSE06-D3(BJ)": 8.3, "rev-vdW-DF2": 9.2, "RPBE": 9.2}, "spread_in_decades": 0.9}]}]}, "states": {"about": "All of these are r²SCAN+rVV10's, unless a key names another method. An atom's number is its place in the cell, and a bonded neighbour is any atom within about 1.3 times the sum of the covalent radii, which at a saddle can be a mere contact. Energies count from the surface before the step, with any arriving gas far away. An imaginary wavenumber is from DFT's curvature along a direction that the optimiser's model gave, so its size is a lower limit. Stiff vibrations are the harmonic ones above 1300 cm⁻¹, of the atoms around the reacting bonds alone. A slab's gap and edges are those of the whole thin slab at its k-points, surface states and underside included, so they aren't the material's own. Those points omit Γ, so they can overstate even the slab's gap, and serve only to compare states. Where a molecule has no bound empty level, its LUMO is a state of its box. The dipole is the whole cell's, and is positive where its positive end is on top.", "in_order": [{"state": "the surface before the step", "is": "a minimum", "lengths_Å": {"N6–H125": 1.02}, "stiff_vibrations_per_cm": [3434], "bonded_neighbours_Å": {"N6": "H125 1.02, In17 2.16, In16 2.17, In20 2.17", "H125": "N6 1.02"}, "bader_charges_e": {"N6": -1.41, "H125": 0.34}, "gap_eV": {"r²SCAN+rVV10": 1.37, "HSE06-D3(BJ)": 1.98}, "band_edges_from_the_vacuum_eV": {"r²SCAN+rVV10": {"highest_filled": -4.44, "lowest_empty": -3.08}, "HSE06-D3(BJ)": {"highest_filled": -4.82, "lowest_empty": -2.84}}, "dipole_e_Å": 0.2}, {"state": "the arriving gas", "is": "a molecule of GaCl", "bonded_neighbours_Å": {"Ga127": "Cl128 2.20"}, "bader_charges_e": {"Ga127": 0.65}, "homo_lumo_gap_eV": {"r²SCAN+rVV10": 4.64, "HSE06-D3(BJ)": 5.15}}, {"state": "the path's start", "is": "a minimum", "energy_eV": -1.81, "lengths_Å": {"Ga127–N6": 4.06, "Ga127–H125": 3.64, "N6–H125": 1.02}, "stiff_vibrations_per_cm": [3428], "bonded_neighbours_Å": {"N6": "H125 1.02, In17 2.16, In16 2.16, In20 2.18", "H125": "N6 1.02", "Ga127": "N1 2.00, Cl128 2.37"}, "bader_charges_e": {"N6": -1.42, "H125": 0.35, "Ga127": 0.6, "sum over the atoms from the gas": -0.12}, "gap_eV": {"r²SCAN+rVV10": 1.13, "HSE06-D3(BJ)": 1.57}, "dipole_e_Å": -0.57, "other_bonds_since_the_reactants": "N1–Ga127 formed"}, {"state": "saddle 1", "is": "a saddle", "energy_eV": 0.07, "lengths_Å": {"Ga127–N6": 3.11, "Ga127–H125": 1.66, "N6–H125": 1.76}, "angles_deg": {"H125–N6–Ga127": 24, "N6–H125–Ga127": 131}, "imaginary_wavenumber_per_cm": 814, "stiff_vibrations_per_cm": [1402], "bonded_neighbours_Å": {"N6": "In16 2.11, In17 2.11, In20 2.14", "H125": "Ga127 1.66", "Ga127": "H125 1.66, N1 1.90, Cl128 2.21"}, "bader_charges_e": {"N6": -1.42, "H125": -0.08, "Ga127": 1.1, "sum over the atoms from the gas": 0.45}, "gap_eV": {"r²SCAN+rVV10": 1.29, "HSE06-D3(BJ)": 1.88}, "dipole_e_Å": -0.27, "other_bonds_since_the_reactants": "N1–Ga127 formed"}, {"state": "intermediate 1", "is": "a minimum", "energy_eV": -0.58, "lengths_Å": {"Ga127–N6": 3.54, "Ga127–H125": 1.53, "N6–H125": 4.02}, "other_bonds_since_the_reactants": "N1–Ga127 formed"}, {"state": "saddle 2", "is": "a saddle", "energy_eV": -0.58, "lengths_Å": {"Ga127–N6": 3.17, "Ga127–H125": 1.53, "N6–H125": 3.59}, "angles_deg": {"H125–N6–Ga127": 25, "N6–H125–Ga127": 62}, "imaginary_wavenumber_per_cm": 21, "stiff_vibrations_per_cm": [2020], "bonded_neighbours_Å": {"N6": "In16 2.09, In17 2.10, In20 2.14", "H125": "Ga127 1.53", "Ga127": "H125 1.53, N1 1.85, Cl128 2.19"}, "bader_charges_e": {"N6": -1.49, "H125": -0.33, "Ga127": 1.4, "sum over the atoms from the gas": 0.76}, "gap_eV": {"r²SCAN+rVV10": 1.25, "HSE06-D3(BJ)": 1.9}, "dipole_e_Å": -0.22, "other_bonds_since_the_reactants": "N1–Ga127 formed"}, {"state": "the path's end", "is": "a minimum", "energy_eV": -0.95, "lengths_Å": {"Ga127–N6": 2.04, "Ga127–H125": 1.56, "N6–H125": 3.01}, "stiff_vibrations_per_cm": [1919], "bonded_neighbours_Å": {"N6": "Ga127 2.04, In17 2.15, In16 2.16, In20 2.22", "H125": "Ga127 1.56", "Ga127": "H125 1.56, N6 2.04, N1 2.04, Cl128 2.22"}, "bader_charges_e": {"N6": -1.55, "H125": -0.39, "Ga127": 1.48, "sum over the atoms from the gas": 0.81}, "gap_eV": {"r²SCAN+rVV10": 1.27, "HSE06-D3(BJ)": 1.93}, "dipole_e_Å": -0.48, "other_bonds_since_the_reactants": "N1–Ga127 formed"}]}, "structures": {"about": "Positions in Å of the reacting groups and the atoms that hold them, with the vacuum along +z. The slab is periodic in its plane, so two bonded atoms may be printed a cell apart. The minima and saddles are r²SCAN+rVV10's.", "the path's start": "N1 4.10 0.00 17.75; N6 4.09 3.53 17.66; In16 5.10 1.74 16.99; In17 2.04 3.55 16.99; In20 5.07 5.38 17.04; H125 4.08 3.52 18.69; Ga127 4.39 0.05 19.73; Cl128 2.08 -0.04 20.29", "saddle 1": "N1 4.09 0.07 17.70; N6 4.10 3.47 17.78; In16 5.11 1.85 16.89; In17 2.12 3.54 17.05; In20 5.01 5.29 17.15; H125 4.03 2.46 19.23; Ga127 3.82 0.83 19.42; Cl128 2.68 -0.59 20.66", "saddle 2": "N1 4.09 0.09 17.72; N6 4.09 3.44 17.80; In16 5.12 1.88 16.87; In17 2.13 3.54 17.05; In20 5.00 5.26 17.17; H125 5.28 1.19 20.33; Ga127 4.11 0.73 19.45; Cl128 2.24 0.40 20.53", "the path's end": "N1 4.10 0.27 17.77; N6 4.09 3.28 17.80; In16 5.19 1.80 16.66; In17 2.10 3.51 17.03; In20 5.00 5.21 17.22; H125 5.43 1.75 20.03; Ga127 4.13 1.76 19.17; Cl128 2.35 1.69 20.48"}, "run_times": ["relaxations with the learned potential PET-MAD and D3(BJ) (126 atoms): 24 s on 8 vCPUs (Intel Xeon).", "search for the step's paths with the learned potential PET-MAD and D3(BJ) (128 atoms): 3,142 s on 16 vCPUs (AMD EPYC).", "r²SCAN+rVV10 relaxation in our DFT code, with the learned potential PET-MAD choosing the steps, 3 runs (126 to 128 atoms): 62 to 100 s each on 16 vCPUs (AMD EPYC, Intel Xeon).", "r²SCAN+rVV10 single point in our DFT code, with a search for lower electronic states, 8 runs (126 to 128 atoms): 134 to 326 s each on 16 vCPUs (AMD EPYC, Intel Xeon, Intel Xeon 6975P-C, Intel Xeon Platinum 8488C).", "r²SCAN+rVV10 relaxation of a molecule in our DFT code, with the learned potential PET-MAD choosing the steps (2 atoms): 15 s on 8 vCPUs (AMD EPYC).", "r²SCAN+rVV10 single point of a molecule in our DFT code, with a search for lower electronic states (2 atoms): 13 s on 8 vCPUs (AMD EPYC).", "r²SCAN+rVV10 search for saddles and their ends in our DFT code, with the learned potential PET-MAD choosing the steps (128 atoms): 1,573 s on 16 vCPUs (AMD EPYC).", "rev-vdW-DF2 single point of a molecule in our DFT code, with a search for lower electronic states (2 atoms): 8 s on 8 vCPUs (AMD EPYC).", "RPBE single point of a molecule in our DFT code, with a search for lower electronic states (2 atoms): 5 s on 8 vCPUs (AMD EPYC).", "HSE06-D3(BJ) single point of a molecule in our DFT code, with a search for lower electronic states (2 atoms): 11 s on 8 vCPUs (AMD EPYC).", "rev-vdW-DF2 single point in our DFT code, with a search for lower electronic states (126 atoms): 90 s on 16 vCPUs (AMD EPYC).", "RPBE single point in our DFT code, with a search for lower electronic states (126 atoms): 94 s on 16 vCPUs (AMD EPYC).", "HSE06-D3(BJ) single point in our DFT code, with a search for lower electronic states (126 atoms): 34 s on one H100.", "rev-vdW-DF2 single points on 4 structures in our DFT code, with a search for lower electronic states (128 atoms): 581 s on 16 vCPUs (AMD EPYC).", "RPBE single points on 4 structures in our DFT code, with a search for lower electronic states (128 atoms): 578 s on 16 vCPUs (AMD EPYC).", "HSE06-D3(BJ) single points on 4 structures in our DFT code, with a search for lower electronic states (128 atoms): 110 s on one H100.", "r²SCAN+rVV10 force constants by finite differences in our DFT code, 5 runs (126 to 128 atoms): 804 to 1,818 s each on 16 vCPUs (AMD EPYC, Intel Xeon).", "r²SCAN+rVV10 force constants by finite differences in our DFT code (2 atoms): 39 s on 8 vCPUs (Intel Xeon)."]}